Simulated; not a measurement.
{"formula": "Zr5NiSb3", "space_group": "P6_3/mcm", "property": "thermal expansion", "method": {"name": "the quasi-harmonic approximation to first order (Grüneisen's relation), by finite displacements in r²SCAN", "program": "The DFT code for the forces and stresses, with our own scripts for the phonons and their sums", "known_error": "In our test of r²SCAN on 24 metals, mostly elements, the mean coefficient near 300 K was typically 10% from the measured one, and nine in ten were within 27%, while along an axis r²SCAN and PBEsol differed by up to 7 × 10⁻⁶/K in seven metals, and by 17 in a layered one."}, "notes": ["The phonons are frozen waves at one special wavevector, in a supercell of 36 atoms, with the crystal pulled and pushed by up to 0.8%.", "The modes and the stiffness are kept as at 0 K, so above 300 K a real crystal's coefficient usually rises further than these do.", "The full quasi-harmonic approximation, which lets the crystal soften as it swells, is no surer than the first order. Here the full approximation takes each frequency as a straight line in the strain. In our test on seven cubic crystals, a fifth to a third of its rise over the first-order value came from that simplification.", "In our test, a finer set of wavevectors typically moved the Grüneisen parameter of a group of modes by under 0.1, but by up to 0.4, and its mean frequency by up to 6%.", "The listed modes are at the volume of 0 K, and their Grüneisen parameters are for pressure from all sides. A single mode's is less sure than a group's, above all at a low frequency.", "In a metal the axes are much less sure than their mean.", "Left out are defects, melting and other changes of phase, and any anharmonicity beyond the modes' shift with strain.", "A mean coefficient is over the directions, and at one temperature unless a range is named. The bulk moduli are Reuss's bound. Those at 0 and 300 K are the static lattice's at those temperatures' volumes, so they have only the softening that comes from swelling. The modes are grouped by frequency, and their Grüneisen parameters are weighted by heat capacity. Those, the thermal pressures and any compliances are at the volume of 0 K with zero-point motion, and the mean coefficient is the thermal pressure over three times the modulus there.", "The values leave out spin–orbit coupling."], "caution": "Some of these results are doubtful; see the notes after them.", "structure": {"cell": {"a": 8.613, "c": 5.785}, "sites": [["Zr", "4d", "1/3", "2/3", 0], ["Zr", "6g", 0.2553, 0, 0.25], ["Ni", "2b", 0, 0, 0], ["Sb", "6g", 0.6115, 0, 0.25]], "relaxed_in": "r²SCAN", "starting_structure": "a calculated one from the Materials Project"}, "values": {"mean_linear_expansion_at_300_K_1e-6_per_K": 9.9, "expansion_by_axis_at_300_K_1e-6_per_K": {"a": 6.5, "b": 6.5, "c": 16.9}, "thermal_pressure_by_axis_at_300_K_MPa_per_K": {"a": 3.0, "b": 3.0, "c": 4.6}, "compliances_at_0_K_per_TPa": {"S11 + S12": 3.63, "S13": -1.0, "S33": 4.99}, "mean_linear_expansion_by_temperature_1e-6_per_K": {"100 K": 7.1, "200 K": 9.4, "300 K": 9.9, "400 K": 10.2, "500 K": 10.3, "700 K": 10.5, "1000 K": 10.6, "1300 K": null}, "mean_linear_expansion_from_300_to_1000_K_1e-6_per_K": 10.4, "fully_quasi_harmonic_expansion_at_300_K_1e-6_per_K": 10.5, "electrons_part_of_expansion_1e-6_per_K": 0.1, "mean_gruneisen_parameter_at_300_K": 1.86, "mean_frequency_by_third_of_the_modes_cm-1": {"lowest": 101, "middle": 150, "highest": 195}, "gruneisen_parameter_by_third_of_the_modes": {"lowest": 1.7, "middle": 2.0, "highest": 1.9}, "part_of_mean_expansion_by_third_of_the_modes_1e-6_per_K": {"lowest": 3.1, "middle": 3.5, "highest": 3.2}, "thermal_pressure_at_300_K_MPa_per_K": 3.6, "zero_point_swelling_percent_of_volume": 0.33, "volume_at_300_K_Å3_per_atom": 20.85, "density_at_300_K_g_per_cm3": 7.79, "static_bulk_modulus_GPa": 123, "bulk_modulus_at_0_K_GPa": 121, "bulk_modulus_at_300_K_GPa": 118, "heat_capacity_at_constant_pressure_at_300_K_J_per_K_mol_atoms": 24.7, "specific_heat_at_300_K_J_per_g_K": 0.252, "electrons_part_of_heat_capacity_J_per_K_mol_atoms": 0.4, "calculated_wavevectors": [{"at": "A", "modes_as_cm-1_and_gruneisen_parameter": [[75, 1.6], [75, 1.6], [75, 1.6], [75, 1.6], [88, 2.4], [88, 2.4], [104, 2.2], [104, 2.2], [110, 1.5], [110, 1.5], [110, 1.5], [110, 1.5], [111, 1.6], [111, 1.6], [118, 1.5], [118, 1.5], [118, 1.5], [118, 1.5], [129, 1.9], [129, 1.9], [129, 1.9], [129, 1.9], [131, 1.9], [131, 1.9], [142, 2.2], [142, 2.2], [142, 2.2], [142, 2.2], [156, 2.2], [156, 2.2], [173, 1.87], [173, 1.87], [173, 1.87], [173, 1.87], [179, 2.16], [179, 2.16], [179, 2.16], [179, 2.16], [183, 1.7], [183, 1.7], [193, 2.13], [193, 2.13], [193, 1.85], [193, 1.85], [193, 1.85], [193, 1.85], [198, 1.81], [198, 1.81], [198, 1.81], [198, 1.81], [204, 1.68], [204, 1.68], [215, 1.81], [215, 1.81]]}]}, "ground_state": {"method": "r²SCAN", "program": "dft", "energy_above_hull_meV_per_atom": 0, "magnetic_order": "none"}, "notes_on_the_results": {"notes": ["The wavevectors were chosen by the learned potentials PET-OMAD and PET-MAD, which give 11.1 and 9.1 × 10⁻⁶/K for the mean coefficient at 300 K, on structures that the potentials relaxed and DFT didn't. In our tests such a set typically missed a denser one's mean coefficient by 1%, and one time in ten by 4%, and an axis by three times as much.", "By 1300 K its length along an axis has changed by over 1.7%, beyond which this first-order theory isn't trusted. At face value, and if the crystal stays solid, its mean coefficient is 10.8 × 10⁻⁶/K at 1300 K, which isn't counted as a result.", "No mode at these wavevectors has a negative Grüneisen parameter.", "In DFT the crystal has no imaginary mode at the wavevectors that were calculated for these numbers, near the volume that zero-point motion gives it. The electrons are smeared by 0.25 eV, which can hide an instability that comes from states near the Fermi level. The crystal is stable throughout the zone in the learned potentials PET-OMAD, PET-MAD and PET-OMat, on structures that the potentials relaxed and DFT didn't.", "A separate calculation of its harmonic spectrum, by frozen waves, found no imaginary mode at its own wavevectors."]}, "run_times": {"this_property": ["The learned potential PET-OMAD, relaxation, and quasi-harmonic phonons in supercells (18-atom unit cell): 2.6 min on 4 vCPUs (AMD EPYC).", "The learned potential PET-MAD, relaxation, and quasi-harmonic phonons in supercells (18-atom unit cell): 3.0 min on 4 vCPUs (AMD EPYC).", "The learned potential PET-OMat, relaxation, and quasi-harmonic phonons in supercells (18-atom unit cell): 2.2 min on 4 vCPUs (AMD EPYC).", "r²SCAN single point, 14 runs (18 atoms, 175 k-points): 32 to 41 s each on 4 vCPUs (AMD EPYC), summing to 8.6 min.", "r²SCAN single point, 12 runs (36 atoms, 48 k-points): 46 to 81 s each on 16 vCPUs (AMD EPYC), summing to 13 min.", "Together these used 4.5 vCPU-hours."]}}